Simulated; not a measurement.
{"formula": "Pt12AuSb3", "space_group": "P4/mmm", "property": "plasma frequency and Fermi velocity", "method": {"name": "r²SCAN", "program": "The DFT code and BoltzTraP2 26.3.1", "known_error": "In our tests on 28 metals, its plasma frequencies missed the measured ones by 13% in the median and were mostly too high, most of all in the magnets Fe and FeSn, at 1.7 and 2.6 times the measured."}, "notes": ["BoltzTraP2 interpolated the bands from 207 irreducible k-points. The sums over the Fermi surface are at 300 K, without spin–orbit coupling. The plasma frequency is Drude's, unscreened. All electrons are taken to have one mean free path λ, which isn't calculated. Correlations that make electrons heavier are left out."], "values": {"plasma_frequency_eV": 2.14, "rms_fermi_velocity_1e5_m_per_s": 2.67, "resistivity_times_mean_free_path_1e-16_ohm_m2": 30.7, "lowest_plasma_frequency_eV": 1.96, "highest_plasma_frequency_eV": 2.23, "resistivity_times_mean_free_path_along_best_axis_1e-16_ohm_m2": 29.2, "resistivity_times_mean_free_path_along_worst_axis_1e-16_ohm_m2": 34.3}, "structure": {"cell": {"a": 4.028, "c": 16.252}, "sites": [["Pt", "1a", 0, 0, 0], ["Pt", "1b", 0, 0, 0.5], ["Pt", "2g", 0, 0, 0.2574], ["Pt", "4i", 0, 0.5, 0.1237], ["Pt", "4i", 0, 0.5, 0.3776], ["Au", "1c", 0.5, 0.5, 0], ["Sb", "1d", 0.5, 0.5, 0.5], ["Sb", "2h", 0.5, 0.5, 0.235]], "relaxed_in": "r²SCAN", "starting_structure": "a calculated one from the Alexandria database"}, "ground_state": {"method": "r²SCAN", "program": "dft", "energy_above_hull_meV_per_atom": 70, "magnetic_order": "none"}, "notes_on_the_results": {"notes": ["The plasma frequency is 2.23 eV in the ab plane and 1.96 along c, with a root mean square of 2.14. On their own k-mesh, these sums have 0.41 states per eV and atom at the Fermi level.", "The resistivity times λ is 29.2 × 10⁻¹⁶ Ω m² in the ab plane and 34.3 along c, with a harmonic mean of 30.7."]}, "run_times": {"this_property": ["r²SCAN single point with band energies, 5 runs (16 atoms, 196 k-points): from 16 s (bands at 40 k-points) to 54 s (bands at 320 k-points) on 16 vCPUs (Intel Xeon), summing to 2.4 min.", "BoltzTraP2, band interpolation and Boltzmann transport, 3 runs (16 atoms): from 3 s (12 bands, 40 irreducible k-points) to 3 s (13 bands, 207 irreducible k-points) on 4 vCPUs (AMD EPYC), summing to 9 s.", "Together these used 40 vCPU-minutes."]}}